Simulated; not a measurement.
{"formula": "Sr3CeTh2As6", "space_group": "C2/m", "property": "electric field gradients and quadrupole couplings", "method": {"name": "r²SCAN+rVV10", "program": "dft", "known_error": "In our tests on 74 crystals, 83 quadrupole couplings of various elements lay typically 10% from the measured ones, and within 25% four times in five, though small ones can be far off."}, "notes": ["The gradients are for atoms at rest. Vzz is the tensor's principal value of largest size. A coupling is the size of eQVzz/h, for the isotope's tabulated quadrupole moment Q (Stone, IAEA, INDC(NDS)-0833, 2021). A site's number counts its element's sites in the structure's order.", "Spin–orbit coupling is left out, which can move the gradients at and beside Ce and Th. In our tests it moved some heavy elements' by next to nothing, and Bi's in Bi₂Se₃ by over half.", "We haven't compared a gradient at Th with measurement, so the known error doesn't cover it.", "The remaining notes are on the crystal's structure and ground state.", "r²SCAN leaves the 4f electron of trivalent Ce at the Fermi level, which can make an insulator a metal. A partly filled 4f shell has several states in r²SCAN, and a calculation can end in one that is up to 0.1 eV per atom above the lowest."], "caution": "The crystal's structure or ground state is in some doubt; see the notes after the results.", "structure": {"cell": {"a": 7.502, "b": 12.998, "c": 7.562, "beta": 109.31}, "sites": [["Sr", "2a", 0, 0, 0], ["Sr", "4g", 0, 0.3331, 0], ["Ce", "2d", 0, 0.5, 0.5], ["Th", "4h", 0, 0.1666, 0.5], ["As", "4i", 0.2455, 0, 0.7252], ["As", "8j", 0.24, 0.3351, 0.7255]], "relaxed_in": "r²SCAN+rVV10", "starting_structure": "a calculated one from the Alexandria database"}, "values": {"sites": {"Sr1": {"Vzz_1e21_V_per_m2": -1.67, "asymmetry": 0.33, "isotope": "87Sr", "quadrupole_coupling_size_MHz": 12.3, "highest_NQR_line_MHz": 2.04}, "Sr2": {"Vzz_1e21_V_per_m2": -1.6, "asymmetry": 0.13, "isotope": "87Sr", "quadrupole_coupling_size_MHz": 11.8, "highest_NQR_line_MHz": 1.97}, "Ce": {"Vzz_1e21_V_per_m2": null}, "Th": {"Vzz_1e21_V_per_m2": 7.44, "asymmetry": 0.0, "isotope": "229Th", "quadrupole_coupling_size_MHz": 559, "highest_NQR_line_MHz": 168}, "As1": {"Vzz_1e21_V_per_m2": 2.04, "asymmetry": 0.06, "Vzz_axis": "at 25° to its shortest bond (to Ce)", "isotope": "75As", "quadrupole_coupling_size_MHz": 15.4, "highest_NQR_line_MHz": 7.68}, "As2": {"Vzz_1e21_V_per_m2": 2.07, "asymmetry": 0.09, "Vzz_axis": "at 26° to its shortest bond (to Ce)", "isotope": "75As", "quadrupole_coupling_size_MHz": 15.6, "highest_NQR_line_MHz": 7.81}}}, "ground_state": {"method": "r²SCAN+rVV10", "program": "dft", "energy_above_hull_meV_per_atom": 1, "magnetic_order": "none"}, "notes_on_the_results": {"notes": ["In 10²¹ V/m², Vzz comes out as +3.68 (asymmetry 0.04) at Ce. That isn't given as a value, since the f shell may be partly filled, and this calculation can't be relied on for which of its orbitals are filled.", "By Löwdin's projections, As1's p orbital along the axis of Vzz holds 1.30 electrons, and the two across it 1.32 each on average; As2's p orbital along the axis of Vzz holds 1.30 electrons, and the two across it 1.32 each on average. These counts move charge from anions to cations, so they compare only between sites with like neighbours, and to about 0.03 electron. In our tests an imbalance of under 0.2 electron followed the gradient poorly.", "The remaining notes are on the crystal's structure and ground state.", "At its size, the gap in r²SCAN+rVV10 is typically 20 to 40% too narrow, by our tests, and can be under half the real one.", "Its Ce comes out tetravalent, with no moment, which is doubtful in a compound without N, O, F or Cl: in our tests Ce was trivalent in all 30 such compounds that had a gap and a measured structure, though most of their formulas ask for that. So the real crystal, if it exists, may have moments on Ce, and then a narrower gap or none, whatever the method's usual error."]}, "run_times": {"this_property": ["r²SCAN+rVV10 single point with electric field gradients (12 atoms, 5×5×5 k-mesh): 38 s on 16 vCPUs (Intel Xeon).", "r²SCAN+rVV10 single point (12 atoms, 5×5×5 k-mesh): 29 s on 16 vCPUs (Intel Xeon).", "Together these used 18 vCPU-minutes."]}}